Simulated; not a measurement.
{"step": "SiCl2F2* → SiCl2F* + F*", "face": "Ti₅Si₃(0001)", "about": "Part of a network of reactions for the thermal atomic layer deposition of Ti5Si3 on itself. The slab was cut from the crystal at rev-vdW-DF2's lattice (a = 7.444, c = 5.105 Å), and is 7.7 Å thick, with its lowest 53% of atoms held and Si and Ti outermost. In rev-vdW-DF2 it had the lowest surface energy of 13 endings of 3 low-index faces that aren't polar, each in its smallest cell, at chemical potentials midway between those of the film's equilibria with its two neighbouring solids. It's a magnet in rev-vdW-DF2, with up to 0.3 μB on an atom, and the learned potentials that proposed its structures take no spin. In rev-vdW-DF2's tests of this slab with Cl, CO and an adatom, a finer k-mesh than the energies' moved an energy of adsorption by up to 0.005 eV (0.2%), and more held layers by 0.08 eV (3.8%), where the percentages are of those energies' mean size. The moments lie in the slab's held underside, and the calculated crystal has none. They vary by a few μB a cell with the method and the k-mesh, at little cost in energy. r²SCAN+rVV10 would make the clean slab a stronger magnet, and 10 meV an atom lower than without spin, but that state isn't used.", "method": "Plane-wave PAW DFT in our DFT code. rev-vdW-DF2 made the structures and vibrations, from starts that learned potentials proposed, and r²SCAN+rVV10, optB88-vdW and RPBE are single points on those structures. optB88-vdW is close kin to rev-vdW-DF2, so their agreement shows little, and RPBE has no dispersion, so it binds large fragments too weakly. A star marks what is adsorbed. Each fragment is alone in its cell on a clean face, where a film that grows is crowded and rough. Energies are electronic, with no zero-point energy unless they say so. The slab is Ti54Si36, with its lowest 48 atoms held, in a cell of 1.44 nm² by 25 Å, with a dipole correction. Its k-mesh is 2×2 shifted for structures and 3×3 shifted for energies, which are extrapolated from a Gaussian smearing of 0.2 eV. Each energy had a search for lower electronic states. rev-vdW-DF2's also tested for a magnet, and the other methods have spin only where it found one. Wavenumbers are with the slab held still, so by the reduced mass the stretch of a bond to one of its atoms is too low, by up to about half where that atom is much the lighter. Reactants and products are each at their lowest found, and apart, from runs that aren't among those timed here. For a metal complex that any cycle doses, a whole silane, H2, O2, O3 and N2O, that is only among the forms in which it lands from the gas. Free molecules and solids were relaxed in rev-vdW-DF2 too, in cells and meshes of their own, and each method has one cutoff for them and the slab. Atoms count as bonded within 1.22 times the sum of their covalent radii plus 0.1 Å, and hollows of different stacking aren't told apart.", "search": "The learned potential PET-MAD began 18 scans and 40 guesses with the bonds half made, and refined the lowest, which it also tried at 24 other places. Another learned potential climbed from 32 copies of the lowest tops. DFT tried 2 of the lowest paths, and a lower one may exist. Moves between sites and conformers are taken to be faster than the step. One calculator jumped between all these structures, which is the likely cause of any warning on its trajectory's energy.", "known_errors": ["Against 15 barriers of small molecules on Ru, Rh, Ir and NiAl, derived from measurements (three are those of functionals that match molecular beams, one of them RPBE), the mean absolute error was 0.41 eV (46% of the mean size) in rev-vdW-DF2, 0.50 (55%) in r²SCAN+rVV10, 0.35 (39%) in optB88-vdW and 0.16 (18%) in RPBE. On average rev-vdW-DF2 put the 7 from the gas 0.56 eV (77%) too low, the 5 splittings on the surface 0.29 eV (31%) too low and the 3 recombinations 0.28 eV (22%) too high. In rev-vdW-DF2, 29 differences between them of over 0.2 eV (0.87 on average) were 58% off, and 86% had the right sign. So rev-vdW-DF2 missed our pass mark (0.2 eV and 25%, with differences under 50% off and 85% right in sign). RPBE met it. Trends between faces are barely tested. No measured case had a halogen, a precursor or a large ligand, or was on Mo or a silicide.", "A random 162 steps were searched again on PET-MAD alone, about three times as hard and from another seed. In rev-vdW-DF2 its top was over 0.1 eV lower (about 14% of a typical barrier) in 24, and that much higher in 11. Only 10 of the lower ones were converged saddles that lead to the products, and those were at most 0.5 eV lower.", "As a test of the program alone, VASP made r²SCAN+rVV10 single points on the same structures for 1099 steps of smaller fragments without spin. Its barriers differed from our DFT code's by a mean 0.004 eV (0.6% of their mean size), and by at most 0.03."], "outcome": "The top is a saddle that was converged on DFT's forces, with a negative curvature along its mode. DFT relaxations from its two sides gave the structures before and after it. Those could stop at 0.05 eV/Å, so either may be a shelf and no true minimum.", "top_above_the_reactants_eV": {"rev-vdW-DF2": 0.17, "r²SCAN+rVV10": 0.23, "optB88-vdW": 0.19, "RPBE": 0.14, "range": "0.09 eV, 49% of their mean size (0.06 eV without RPBE)"}, "top_above_the_free_molecule_eV": {"rev-vdW-DF2": -2.0, "r²SCAN+rVV10": -2.02, "optB88-vdW": -2.0, "RPBE": -0.83, "range": "1.19 eV, 69% of their mean size (0.02 eV without RPBE)", "signs": "agree"}, "reaction_energy_eV": {"rev-vdW-DF2": -1.5, "r²SCAN+rVV10": -1.55, "optB88-vdW": -1.46, "RPBE": -1.34, "range": "0.21 eV, 14% of their mean size (0.09 eV without RPBE)", "signs": "agree"}, "rates": {"about": "By transition-state theory, at kT/h over the highest in free energy of the top and the two sides, with no tunnelling, diffusion or count of equivalent paths. Where two fragments meet, a constant is per site, and is to be multiplied by both coverages. The adsorbate's atoms vibrate harmonically on a rigid slab, with imaginary modes and those under 50 cm⁻¹ raised to that, which understates the entropy of what is loosely bound.", "°C": [200, 300, 400], "forward": {"rev-vdW-DF2_zero_point_change_to_the_top_eV": -0.02, "rev-vdW-DF2_prefactor_over_the_top_at_300_°C_per_s": "3.7e+12", "log10_rate_constant_per_s": {"rev-vdW-DF2": [10.9, 11.2, 11.4], "r²SCAN+rVV10": [10.3, 10.7, 11.0], "optB88-vdW": [10.7, 11.1, 11.3], "RPBE": [11.2, 11.5, 11.7], "range": [0.9, 0.8, 0.7], "range_without_RPBE": [0.6, 0.5, 0.4]}}, "backward": {"rev-vdW-DF2_zero_point_change_to_the_top_eV": -0.01, "rev-vdW-DF2_prefactor_over_the_top_at_300_°C_per_s": "5.4e+12", "log10_rate_constant_per_s": {"rev-vdW-DF2": [-5.0, -1.9, 0.3], "r²SCAN+rVV10": [-6.1, -2.8, -0.5], "optB88-vdW": [-4.7, -1.7, 0.5], "RPBE": [-3.0, -0.2, 1.7], "range": [3.1, 2.6, 2.2], "range_without_RPBE": [1.4, 1.1, 1.0]}}, "from_the_gas": {"about": "Of an ideal gas that is trapped at every collision, and then either leaves or takes this step, on 15 sites a nm².", "collisions_per_site_and_s_at_10_Pa": [6900.0, 6300.0, 5800.0], "log10_chance_per_collision": {"rev-vdW-DF2": [0.0, 0.0, 0.0], "r²SCAN+rVV10": [0.0, 0.0, 0.0], "optB88-vdW": [0.0, 0.0, 0.0], "RPBE": [0.0, 0.0, 0.0], "range": [0.0, 0.0, 0.0], "range_without_RPBE": [0.0, 0.0, 0.0]}}}, "in_rev-vdW-DF2": {"apart": {"SiCl2F2*": "Si to 3 Ti; F to 1 Ti; Cl to 1 Ti (×2)", "F*": "F to 3 Ti", "SiCl2F*": "Si to 3 Ti; Cl to 1 Ti (×2)"}, "along_the_path": {"before": {"eV_against_the_top_on_the_structures_mesh": -0.18, "parting_F1–Si2_Å": 1.75, "bonded": "F to 1 Ti; Si to 3 Ti; Cl to 1 Ti (×2)"}, "top": {"eV_against_the_top_on_the_structures_mesh": 0.0, "parting_F1–Si2_Å": 2.29, "bonded": "F to 1 Ti; Si to 3 Ti; Cl to 1 Ti (×2)"}, "after": {"eV_against_the_top_on_the_structures_mesh": -0.08, "parting_F1–Si2_Å": 2.78, "bonded": "F to 1 Ti; Si to 3 Ti; Cl to 1 Ti (×2)"}}, "at_the_top": {"bonds_to_the_slab_Å": {"F1–Ti(s)": [1.86], "Si2–Ti(s)": [2.67, 2.75, 2.91], "Cl4–Ti(s)": [2.55], "Cl5–Ti(s)": [2.5]}, "own_bonds_Å": {"F1–Si2": 2.29, "Si2–F3": 1.6, "Si2–Cl4": 2.2, "Si2–Cl5": 2.24}, "bader_charge_e": -1.33, "bader_charges_e": {"F1": -0.69, "Si2": 1.59, "F3": -0.83, "Cl4": -0.71, "Cl5": -0.69}, "work_function_eV": {"clean": 4.54, "with_it": 5.0}, "d_band_centre_of_the_bonded_atoms_when_clean_eV": 0.95, "moment_of_the_cell_μB": {"clean": 2.07, "with_it": 0.89}, "largest_move_of_a_slab_atom_Å": 0.24, "wavenumbers_cm-1": "97i 65 80 85 118 128 155 169 229 259 304 327 384 519 844", "structure_Å": "F1 0.00 0.00 1.85; Si2 0.48 2.23 2.03; F3 0.76 1.61 3.49; Cl4 -1.41 3.25 2.51; Cl5 2.04 3.80 2.37; Ti(s) 0.26 0.35 0.04; Ti(s) -1.34 3.16 -0.04; Ti(s) 1.88 3.16 -0.04"}}, "doubts": ["Some of these results are doubtful; see the notes after them."], "notes_on_the_results": {"doubts": ["SiCl2F2* has no spin in r²SCAN+rVV10, which would make the slab a stronger magnet. Its energy includes rev-vdW-DF2's change with spin less the clean slab's, of -0.01 eV.", "SiCl2F2* had the program's warning on its electronic state: unconfirmed state.", "F* has no spin in r²SCAN+rVV10, which would make the slab a stronger magnet. Its energy includes rev-vdW-DF2's change with spin less the clean slab's, of -0.04 eV.", "F* had the program's warning on its electronic state: changed order, unconfirmed state.", "SiCl2F* has no spin in r²SCAN+rVV10, which would make the slab a stronger magnet. Its energy includes rev-vdW-DF2's change with spin less the clean slab's, of -0.01 eV.", "SiCl2F* had the program's warning on its electronic state: unconfirmed state.", "The top has no spin in r²SCAN+rVV10, which would make the slab a stronger magnet. Its energy includes rev-vdW-DF2's change with spin less the clean slab's, of -0.02 eV.", "The top had the program's warning on its electronic state: unconfirmed state.", "On PET-MAD the molecule broke as it landed in 18 of 112 tries, so it probably also has a faster way to split than this one."]}, "run_times": ["a search for a fragment's poses with the learned potential PET-MAD (95 atoms): 1,429 s on 16 vCPUs (Intel Xeon).", "a search for a step's saddles with the learned potential PET-MAD (95 atoms): 667 s on 16 vCPUs (AMD EPYC).", "rev-vdW-DF2 search for a saddle and its ends in our DFT code, with the learned potential PET-MAD choosing the steps (95 atoms): 6,712 s on 16 vCPUs (Intel Xeon).", "rev-vdW-DF2 relaxation of a slab in our DFT code (90 atoms): 360 s on 16 vCPUs (AMD EPYC).", "rev-vdW-DF2 single point on a slab in our DFT code, with a search for lower electronic states, 5 runs (90 to 95 atoms): 38 to 9,352 s each on 16 vCPUs (AMD EPYC, Intel Xeon).", "r²SCAN+rVV10 single point on a slab in our DFT code, with a search for lower electronic states, 2 runs (90 to 95 atoms): 315 to 334 s each on 16 vCPUs (Intel Xeon).", "optB88-vdW single point on a slab in our DFT code, with a search for lower electronic states, 2 runs (90 to 95 atoms): 889 to 2,445 s each on 16 vCPUs (AMD EPYC).", "RPBE single point on a slab in our DFT code, with a search for lower electronic states, 2 runs (90 to 95 atoms): 955 to 1,175 s each on 16 vCPUs (AMD EPYC, Intel Xeon).", "searches for saddles and their ends with a learned potential, and not DFT (95 atoms): 27 s on one shared H100.", "rev-vdW-DF2 force constants of an adsorbate by finite differences in our DFT code (95 atoms): 1,421 s on 16 vCPUs (AMD EPYC)."]}